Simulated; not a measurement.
{"formula": "SrCo2O4", "space_group": "Pmmn", "property": "band gap under pressure", "method": {"name": "r²SCAN+U (U = 2.3 eV on Co), from cells of slightly less and more volume with the shape and atoms relaxed, at 0 K", "program": "dft", "known_error": "In our tests of r²SCAN on nine mostly stiff crystals without moments, the gap's dE/d ln V was on average 1.0 eV from the measured one and its dE/dP 7 meV per GPa, though a soft crystal's error per GPa can be many times that."}, "notes": ["The remaining notes are on the crystal's structure and ground state.", "In a compound of low-spin Fe, Co or Ni without moments, the gap in r²SCAN+U can be too wide as well as too narrow."], "caution": "Some of these results are doubtful; see the notes after them.", "structure": {"origin_choice": 2, "cell": {"a": 5.697, "b": 11.413, "c": 4.946}, "sites": [["Sr", "2a", 0.25, 0.25, 0.1351], ["Sr", "2b", 0.25, 0.75, 0.4558], ["Co", "4c", 0, 0, 0], ["Co", "4e", 0.25, 0.0033, 0.5004], ["O", "4e", 0.25, 0.0876, 0.8295], ["O", "4e", 0.25, 0.5836, 0.1653], ["O", "8g", 0.0021, 0.5894, 0.6656]], "relaxed_in": "r²SCAN+U (U = 2.3 eV on Co)", "starting_structure": "a guess, made by putting other elements into another crystal's structure, and relaxing or resizing it with learned potentials"}, "values": {"gap_slope_with_pressure_meV_per_GPa": 8.7, "gap_slope_with_log_volume_eV": -1.36, "least_direct_gap_slope_with_log_volume_eV": -0.8, "hydrostatic_bulk_modulus_GPa": 156}, "ground_state": {"method": "r²SCAN+U", "program": "dft", "energy_above_hull_meV_per_atom": 0, "band_gap_eV": 2.71, "magnetic_order": "none"}, "notes_on_the_results": {"notes": ["With 2% less and more volume (steps of 0.02 in ln V), and the shape and atoms relaxed, the pressure changes by +3.25 and −2.99 GPa, which is a bulk modulus of 156 GPa. Each 1% of volume changes a by 0.33%, b by 0.37% and c by 0.30%.", "The r²SCAN+U gap changes by +27 meV when squeezed and by −27 meV when stretched, so dE/d ln V is −1.36 eV and dE/dP is 8.7 meV per GPa.", "The least direct gap changes by +16 meV when squeezed and by −16 meV when stretched, so its dE/d ln V is −0.80 eV and its dE/dP is 5.1 meV per GPa.", "A slope of under 1 eV in the volume is within the method's error, so even its sign is unsure."]}, "run_times": {"this_property": ["r²SCAN+U relaxation in a fixed cell, 6 runs (28 atoms, 120 k-points): from 19 s (1 step) to 65 s (4 steps) on 16 vCPUs (Intel Xeon), summing to 4.3 min.", "r²SCAN+U single point with band energies, 3 runs (28 atoms, 120 k-points, bands at 41 k-points): 22 to 37 s each on 16 vCPUs (Intel Xeon), summing to 89 s.", "Together these used 93 vCPU-minutes."]}}